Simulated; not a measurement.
{"subject": "InGaZnO₄ with Ge on 6.25% of the In sites (7.7×10²⁰ cm⁻³)", "series": ["Dopants on 6.25% of the In sites of InGaZnO₄ (7.7×10²⁰ cm⁻³)", "Ge on In in InGaZnO₄"], "host": {"name": "InGaZnO₄", "space_group": "R3m", "conventional_vectors_ang": {"a": [-1.655, 2.867, 0.0], "b": [3.311, 0.0, 0.0], "c": [0.0, 0.0, -25.765]}, "about": "Its lattice was relaxed beforehand in our DFT code, with r²SCAN. It's a crystal with its Ga and Zn in separate layers. Real IGZO has those mixed, and in transistors is mostly amorphous.", "conduction_edge_at": "Γ", "valence_edge_at": "0.33 of the way from Γ to Z"}, "cell": {"about": "One neutral dopant in a periodic cell with the undoped lattice, so the dopants form an ordered array, all of them substitutional, with no pairs, clusters or compensating defects. It doesn't show whether so much can be dissolved, or how much of it would be active in a real sample. In particular, one neutral dopant can't form a negative DX centre by taking another's electron.", "formula": "Zn16In15Ga16O64Ge", "nearest_dopants_apart_ang": 11.5, "vectors_ang": [[-6.621, 3.823, 8.588], [6.621, 3.823, 8.588], [0.0, 7.646, -8.588]]}, "structure": {"method": "r²SCAN in VASP 6.6.1 (our patched build), on a k-mesh of 3×3×3, through Γ, with our own optimiser. PBEsol first relaxed 6 starts with no symmetry in a cell of 63 atoms: the dopant on its site, with its neighbours moved out or in, with a bond broken in either of two ways, and shaken. r²SCAN then relaxed the lowest few there, each with the symmetry that it nearly had, and the best once more with no symmetry and a bond stretched. The lowest, and up to three others that might be lower at this concentration, were then relaxed in this cell. A form with less symmetry is taken only if it's lower by about 0.03 eV. In r²SCAN, a dopant whose valence differs from the replaced atom's began with a moment, and unless one is given lost it, or was lower without it. A hybrid's own relaxation, which wasn't run, might trap a carrier that this leaves free.", "site": "In site, beside 6 O", "point_group": "3m", "keeps_the_site's_symmetry": true, "dopant's_move_ang": 0.0, "bonds_ang": ["O 1.956", "O 1.956", "O 1.956", "O 1.975", "O 1.975", "O 1.975"], "the_replaced_atom's_bonds_ang": ["O 2.185", "O 2.185", "O 2.185", "O 2.191", "O 2.191", "O 2.191"], "atoms_near_the_dopant_ang": ["Ge 0.000 0.000 0.000", "O 1.454 0.840 1.003", "O 0.000 -1.679 1.003", "O -1.454 0.840 1.003", "O 1.454 -0.840 -1.039", "O 0.000 1.679 -1.039", "O -1.454 -0.840 -1.039", "O 0.000 0.000 -3.178", "In 3.276 -0.005 -0.019", "In 1.634 2.840 -0.019", "In -1.642 -2.835 -0.019", "In -1.634 2.840 -0.019", "In -3.276 -0.005 -0.019", "In 1.642 -2.835 -0.019", "Zn 1.629 0.941 3.010", "Zn 0.000 -1.881 3.010", "Zn -1.629 0.941 3.010", "Ga 1.634 -0.944 -3.051", "Ga 0.000 1.887 -3.051", "Ga -1.634 -0.944 -3.051", "O 0.000 0.000 3.617", "O 3.277 -1.892 1.041", "O 0.000 3.784 1.041", "O -3.277 -1.892 1.041", "O 3.286 1.897 -1.053", "O 0.000 -3.795 -1.053", "O -3.286 1.897 -1.052"]}, "lattice_strain": {"method": "r²SCAN in VASP 6.6.1 (our patched build): the doped cell's stress, less the undoped cell's and corrected for the plane waves' cutoff and the forces left on its atoms, over the host's stiffness. This is the strain that would free the cell, to first order, averaged over the dopant's orientations. It includes the free carriers' own effect. The bands below are at the undoped lattice, and the gap's further change is the undoped host's under this strain, in r²SCAN.", "known_error": "Against measured lattices, for 17 dopants in Si, Ge, diamond, GaAs, GaSb and two oxides, the median error in the strain over the dopants' density was 0.25 Å³, or 9%, with every sign right, which passed our check. In those oxides, Nb's in SrTiO₃ was 1% too large, and Sn's in In₂O₃ 37% too small. It has no layered host.", "mean_linear_strain_percent": -0.122, "by_axis_percent": {"across c": -0.253, "along c": 0.139}, "linear_strain_over_the_dopants'_density_ang3": -1.59, "gap's_further_change_eV": 0.008}, "bands": {"method": "Each method is a self-consistent run in VASP 6.6.1 (our patched build) on the structure above, with a Gaussian smearing of 0.08 eV and no spin–orbit coupling. Our own script unfolds its orbitals by projecting them on the host's Bloch states. A doped cell's band edge is where most of the weight of the host's edge state has gone, so the dopant's own states may lie in the gap beyond it. Where the dopant splits degenerate states, an edge or valley is the mean of those that fold onto one k-point of the cell. Changes are from the same cell with no dopant, and an edge's own shift is against the mean potential at the cores of the host's atoms beyond the dopant's neighbours. A share on an atom is that of the weight within all the atoms' spheres. Carriers count as free where over half of their orbital (or 35%, if that gives a whole number of them) lies on the host's few states nearest the edge, or nearly all on its nearest dozen, and the edge itself holds some. Two filled orbitals that share one such state evenly count as one. The plane waves reach 430 eV, with the PAW files Ga_d_GW, Ge_d_GW, In_d_GW, O_GW and Zn_GW. The undoped host's Fermi surface for that many carriers comes from fine k-meshes of its primitive cell, in the same method, at 0 K, and gives the rigid bands' values. The unfolded band's shift and slope at one pair of k-points then give the values with the dopant, and those with the same carriers in a uniform background in its place. Those points lie away from the array's Bragg planes, on HSE06's surface for the nearest of 0.5, 1, 2 or 3 carriers in the cell. An ordered array also slows an orbital just by mixing in the host's states that it folds nearby, as a random alloy wouldn't. So the slope is divided by that which the same mixture of up to 14 of the nearest would have in the rigid bands. The Fermi level and the edges keep the array's repulsion between those states, except among nearly level ones, whose mean is taken. The optical mass is ne²/ε₀ωp², with ωp unscreened, so a measured plasma edge lies lower by about √ε∞. It has no enhancement by phonons. None of these functionals has the carriers' dynamical screening, which narrows a real doped crystal's gap, and only the hybrid has part of their exchange. The absorption edge is the lowest vertical transition that the carriers don't block, whether or not it's allowed, with no excitons or band tails. The band that holds no carriers is taken to shift as its edge does. The array folds host states near the conduction edge onto each other, and the dopant's self-consistent potential mixes them. The scattering potential is the root-mean-square matrix element between those that first become nearly level, about 1.09 eV from the edge and 0.60 Å⁻¹ apart, times the cell's volume. Where a second band is nearly level at the same wavevector, the mean includes the element with it too, which may be zero by symmetry. In the Born approximation the rate of scattering between them goes as its square. It isn't a mobility, and says nothing of scattering between other states. It's left out where the dopant mixes them strongly with further levels.", "known_error": "The masses missed our check against measured plasma energies: for 10 pairs of host and dopant, HSE06's median error was 32%, and the meta-GGAs' 19 to 34%. In HSE06, Mo in In₂O₃ got no mass, and counts as a miss. P in Ge was within 1%, Sn in In₂O₃ about 10% too light, C in GaAs 45% too heavy, and Nb in SrTiO₃ 65% too light. Two labs' masses for Al in ZnO themselves differ by a factor of 1.8. The rise of the absorption edge, or of the Fermi level over the valence edge, missed our check: for 10 donors in oxides and GaN, HSE06's was always above the measured one, by a median of 0.24 eV, or 82%, and the meta-GGAs' by 0.23 to 0.29 eV. It had the right order in 39 of the 41 pairs of one lab's samples that differ by over 0.05 eV. The gap's narrowing by carriers missed our check: for Si in β-Ga₂O₃ and Zn in GaAs, HSE06 gave only about 12% of that inferred from measurements, and the meta-GGAs about 5%. In our tests on F in ZnO and Al in Si, a cutoff of 620 eV with finer grids moved the meta-GGAs' change of gap, Fermi level and mass by at most 1%. For Al in 54 atoms of Si, a finer k-mesh moved HSE06's by 3%, 1% and under 1%. The array's shape matters. For 147 dopants in two shapes of cell, scaled to one concentration, r²SCAN's change of gap differed by a median of 0.012 eV (28% of it), and for one in ten by over 0.04 eV, or more than its own size. Between two shapes of cell, for 120 donors and acceptors in r²SCAN, the dopant's effect on the Fermi level differed by a median of 0.006 eV (2% of its depth), and for one in ten by over 0.04 eV (9%). Its effect on the mass differed by under 4% of the mass for nine in ten.", "r²SCAN, a meta-GGA": {"k_mesh": "3×3×3, through Γ", "spin": "It was run without spin.", "outcome": "Each dopant gives 1 free electron to the host's conduction band, or 7.7×10²⁰ cm⁻³.", "undoped_gap_eV": 1.746, "gap_change_eV": -0.105, "conduction_edge": {"shift_eV": -0.1, "weight_kept_percent": 98, "on_the_dopant_percent": 2.3}, "valence_edge": {"shift_eV": 0.005, "weight_kept_percent": 99, "on_the_dopant_percent": 0.0}, "free_electrons": {"with_the_dopant": {"fermi_level_above_the_conduction_edge_eV": 0.997, "fermi_level_above_the_valence_edge_eV": 2.638, "absorption_edge's_rise_eV": 0.894, "optical_mass_in_electron_masses": 0.396, "unscreened_plasma_energy_eV": 1.63}, "undoped_in_a_uniform_background": {"gap_change_eV": -0.001, "fermi_level_above_the_conduction_edge_eV": 1.003, "absorption_edge's_rise_eV": 1.003, "optical_mass_in_electron_masses": 0.389, "unscreened_plasma_energy_eV": 1.65}, "undoped_with_rigid_bands": {"fermi_level_above_the_conduction_edge_eV": 1.0, "absorption_edge's_rise_eV": 1.001, "optical_mass_in_electron_masses": 0.39, "optical_mass_by_axis": {"across c": 0.388, "along c": 0.394}, "unscreened_plasma_energy_eV": 1.65, "states_at_the_fermi_level_per_eV_cm3": 1.5e+21}}, "band_at_the_fermi_surface": {"slope_over_the_undoped_band's": 0.99, "with_only_the_seven_nearest_put_down_to_the_array": 0.98, "with_the_array's_own_slowing": 0.98, "weight_kept_percent": 97, "on_the_dopant_percent": 2.5, "mostly_in_its_shell": "s", "on_the_replaced_atom_when_undoped_percent": 1.8}, "scattering_potential_for_electrons_eV_ang3": 37.0}, "TASK, a meta-GGA made for band gaps": {"k_mesh": "3×3×3, through Γ", "spin": "It was run without spin.", "outcome": "Each dopant gives 1 free electron to the host's conduction band, or 7.7×10²⁰ cm⁻³.", "undoped_gap_eV": 2.672, "gap_change_eV": -0.138, "conduction_edge": {"shift_eV": -0.134, "weight_kept_percent": 98, "on_the_dopant_percent": 2.7}, "valence_edge": {"shift_eV": 0.004, "weight_kept_percent": 99, "on_the_dopant_percent": 0.0}, "free_electrons": {"with_the_dopant": {"fermi_level_above_the_conduction_edge_eV": 0.913, "fermi_level_above_the_valence_edge_eV": 3.447, "absorption_edge's_rise_eV": 0.777, "optical_mass_in_electron_masses": 0.407, "unscreened_plasma_energy_eV": 1.61}, "undoped_in_a_uniform_background": {"gap_change_eV": -0.023, "fermi_level_above_the_conduction_edge_eV": 0.925, "absorption_edge's_rise_eV": 0.905, "optical_mass_in_electron_masses": 0.398, "unscreened_plasma_energy_eV": 1.63}, "undoped_with_rigid_bands": {"fermi_level_above_the_conduction_edge_eV": 0.918, "absorption_edge's_rise_eV": 0.921, "optical_mass_in_electron_masses": 0.401, "optical_mass_by_axis": {"across c": 0.396, "along c": 0.413}, "unscreened_plasma_energy_eV": 1.62, "states_at_the_fermi_level_per_eV_cm3": 1.5e+21}}, "band_at_the_fermi_surface": {"slope_over_the_undoped_band's": 0.99, "with_only_the_seven_nearest_put_down_to_the_array": 0.98, "with_the_array's_own_slowing": 0.97, "weight_kept_percent": 96, "on_the_dopant_percent": 3.2, "mostly_in_its_shell": "s", "on_the_replaced_atom_when_undoped_percent": 1.7}, "scattering_potential_for_electrons_eV_ang3": 49.0}, "LAK, a meta-GGA made for gaps and bonding": {"k_mesh": "3×3×3, through Γ", "spin": "It was run without spin.", "outcome": "Each dopant gives 1 free electron to the host's conduction band, or 7.7×10²⁰ cm⁻³.", "undoped_gap_eV": 1.978, "gap_change_eV": -0.101, "conduction_edge": {"shift_eV": -0.096, "weight_kept_percent": 98, "on_the_dopant_percent": 2.3}, "valence_edge": {"shift_eV": 0.005, "weight_kept_percent": 99, "on_the_dopant_percent": 0.0}, "free_electrons": {"with_the_dopant": {"fermi_level_above_the_conduction_edge_eV": 0.967, "fermi_level_above_the_valence_edge_eV": 2.844, "absorption_edge's_rise_eV": 0.868, "optical_mass_in_electron_masses": 0.399, "unscreened_plasma_energy_eV": 1.63}, "undoped_in_a_uniform_background": {"gap_change_eV": 0.01, "fermi_level_above_the_conduction_edge_eV": 0.973, "absorption_edge's_rise_eV": 0.984, "optical_mass_in_electron_masses": 0.393, "unscreened_plasma_energy_eV": 1.64}, "undoped_with_rigid_bands": {"fermi_level_above_the_conduction_edge_eV": 0.971, "absorption_edge's_rise_eV": 0.973, "optical_mass_in_electron_masses": 0.393, "optical_mass_by_axis": {"across c": 0.39, "along c": 0.399}, "unscreened_plasma_energy_eV": 1.64, "states_at_the_fermi_level_per_eV_cm3": 1.5e+21}}, "band_at_the_fermi_surface": {"slope_over_the_undoped_band's": 0.99, "with_only_the_seven_nearest_put_down_to_the_array": 0.98, "with_the_array's_own_slowing": 0.98, "weight_kept_percent": 97, "on_the_dopant_percent": 2.5, "mostly_in_its_shell": "s", "on_the_replaced_atom_when_undoped_percent": 1.8}, "scattering_potential_for_electrons_eV_ang3": 37.0}, "no_result": {"HSE06": "It wasn't run in this cell."}, "agreement": "The methods agree on the number of free carriers. At the undoped lattice the gap narrows in r²SCAN, TASK and LAK. Against the rigid bands', the optical mass changes by no more than 8% in r²SCAN, TASK and LAK."}, "run_times": ["PBEsol relaxation of a doped cell in VASP, 6 runs (63 atoms): 210 to 427 s each on 8 vCPUs (AMD EPYC, Intel Xeon).", "r²SCAN relaxation of a doped cell in VASP, 5 runs (63 to 112 atoms): 1,822 to 4,124 s each on 32 vCPUs (AMD EPYC, Intel Xeon).", "r²SCAN bands of the doped cell in VASP (112 atoms): 1,907 s on 32 vCPUs (AMD EPYC).", "r²SCAN bands of the undoped cell in VASP (112 atoms): 1,329 s on 32 vCPUs (Intel Xeon).", "r²SCAN bands of the undoped cell with carriers in a uniform background in VASP (112 atoms): 1,928 s on 32 vCPUs (AMD EPYC).", "TASK bands of the doped cell in VASP (112 atoms): 7,182 s on 32 vCPUs (Intel Xeon).", "TASK bands of the undoped cell in VASP (112 atoms): 3,031 s on 32 vCPUs (AMD EPYC).", "TASK bands of the undoped cell with carriers in a uniform background in VASP (112 atoms): 2,335 s on 32 vCPUs (AMD EPYC).", "LAK bands of the doped cell in VASP (112 atoms): 1,678 s on 32 vCPUs (AMD EPYC).", "LAK bands of the undoped cell in VASP (112 atoms): 1,080 s on 32 vCPUs (Intel Xeon).", "LAK bands of the undoped cell with carriers in a uniform background in VASP (112 atoms): 1,717 s on 32 vCPUs (AMD EPYC).", "r²SCAN stress of the doped cell in VASP (112 atoms): 1,572 s on 32 vCPUs (Intel Xeon).", "r²SCAN stress of the undoped cell in VASP (112 atoms): 1,818 s on 32 vCPUs (AMD EPYC)."]}